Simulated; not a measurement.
{"material": "amorphous Co₅₉B₂₆Y₁₅", "nominal_atomic_percent": {"B": 26.0, "Co": 59.0, "Y": 15.0}, "how_its_cells_were_made": "The learned potential PET-OMat-S 1.0 cooled 4 melts of about 100 atoms (starting temperature 3000 to 3600 K) at 83 to 99 K/ps, with its pressure corrected to DFT's, to 45% of their starting temperature, and then to 300 K in a few ps. VASP, in r²SCAN at one k-point, with collinear spin from a ferromagnetic start, then relaxed each glass's atoms and volume at 0 K. So fast a quench leaves more disorder than a real glass has, and the composition may really crystallise or unmix.", "cell": "Number 2 of 4. One cell's values scatter about the glass's.", "atoms_in_the_cell": {"B": 26, "Co": 59, "Y": 15}, "structure": {"method": "A learned potential's quench, relaxed in r²SCAN by VASP.", "cubic_cell_side_angstrom": 10.604, "positions_angstrom": {"B": [[8.65, 3.05, 6.99], [9.28, 9.94, 9.52], [10.58, 5.75, 2.94], [1.2, 5.78, 6.56], [8.66, 10.22, 5.43], [3.96, 9.08, 0.03], [0.84, 7.18, 5.56], [7.55, 10.55, 6.94], [9.45, 7.3, 5.37], [10.07, 4.0, 0.05], [5.37, 4.87, 7.48], [1.81, 3.1, 7.38], [2.03, 8.29, 2.87], [9.49, 4.42, 3.31], [1.0, 5.74, 8.44], [2.79, 0.16, 5.08], [1.85, 4.1, 5.91], [7.44, 6.16, 1.81], [0.68, 2.18, 2.91], [3.83, 7.41, 10.15], [9.27, 1.05, 1.61], [4.39, 2.67, 4.33], [5.59, 2.42, 5.58], [6.03, 8.64, 7.01], [5.38, 9.15, 3.93], [1.67, 1.38, 1.75]], "Co": [[0.01, 4.21, 7.21], [4.91, 6.7, 6.65], [8.18, 8.45, 6.69], [7.55, 6.11, 10.32], [10.57, 2.26, 0.95], [4.11, 0.41, 10.02], [7.42, 9.71, 8.78], [2.12, 1.61, 10.49], [6.36, 1.93, 9.88], [3.43, 9.76, 3.39], [6.4, 7.59, 5.1], [8.59, 3.7, 8.96], [8.98, 7.76, 9.05], [2.68, 5.81, 9.9], [6.35, 7.61, 2.74], [9.9, 5.59, 9.48], [10.33, 6.9, 7.3], [3.43, 7.76, 1.54], [4.91, 6.12, 8.98], [7.84, 1.54, 8.17], [6.13, 10.25, 0.01], [3.09, 4.14, 4.05], [6.43, 4.31, 9.26], [2.51, 10.09, 1.29], [4.28, 3.94, 6.16], [2.68, 5.01, 7.63], [2.04, 8.64, 4.94], [0.81, 3.81, 3.98], [1.98, 6.34, 3.35], [0.11, 10.51, 0.31], [2.96, 2.08, 5.94], [8.63, 3.75, 5.04], [2.46, 1.63, 3.61], [5.87, 7.8, 0.24], [0.14, 9.09, 8.53], [8.47, 6.3, 3.59], [6.56, 2.53, 3.86], [10.47, 9.0, 5.88], [1.69, 10.29, 6.71], [4.29, 8.98, 5.75], [2.92, 6.05, 5.43], [9.38, 5.49, 1.4], [4.79, 0.7, 4.58], [4.83, 8.77, 8.79], [4.09, 7.43, 3.87], [9.43, 10.49, 7.33], [7.75, 1.56, 5.72], [9.31, 2.33, 3.23], [2.1, 10.04, 9.45], [8.32, 0.7, 10.58], [8.42, 8.59, 4.23], [1.22, 3.91, 9.44], [2.4, 1.34, 8.15], [6.55, 3.29, 7.08], [5.1, 9.42, 1.86], [10.33, 5.51, 5.08], [6.59, 9.86, 5.42], [0.07, 7.59, 3.66], [6.74, 7.47, 8.58]], "Y": [[0.96, 7.52, 0.44], [4.87, 5.45, 1.22], [10.47, 1.7, 8.87], [7.96, 5.68, 6.97], [2.49, 7.84, 7.73], [3.96, 3.27, 9.19], [0.13, 1.8, 5.65], [5.03, 0.59, 7.4], [5.96, 4.95, 4.32], [4.47, 1.76, 1.81], [0.25, 10.22, 3.22], [7.77, 3.4, 1.28], [8.5, 8.52, 1.14], [7.29, 0.26, 3.0], [1.69, 4.26, 1.51]]}}, "density": {"method": "The volume that VASP's r²SCAN gave after the learned potential's quench.", "known_error": "Against 31 measured amorphous metals it was 3% high on average, and its root-mean-square error in a change was 9%.", "g_per_cm3": 7.09}}